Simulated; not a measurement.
{"formula": "BiInO3", "space_group": "Pcca", "property": "lattice thermal conductivity", "of": {"temperature_K": 300}, "method": {"name": "harmonic phonons by finite displacements in r²SCAN", "program": "Our DFT code for the forces and phonopy 4.13 for the interpolation, with our own scripts for the force constants and sums", "known_error": "In our tests of r²SCAN, 11 of 136 crystals with a measured structure had an imaginary mode, and in 7 crystals whose lowest mode was at 20i to 73i cm⁻¹, VASP's lay within 9 cm⁻¹ of it."}, "notes": ["The vibrations are calculated without spin–orbit coupling, which can shift them with such heavy atoms.", "The remaining notes are on the crystal's structure and ground state.", "The gap of an oxide of Zn, Cd, In or tetravalent Sn in r²SCAN is often half the real one.", "With spin–orbit coupling a gap in r²SCAN is usually too narrow, so it needn't be nearer the real one than the gap without."], "caution": "Some of these results are doubtful; see the notes after them.", "structure": {"cell": {"a": 5.505, "b": 5.458, "c": 10.388}, "sites": [["Bi", "4d", 0.25, 0, 0.1107], ["In", "4e", 0.25, 0.5, 0.3727], ["O", "4c", 0, 0.3342, 0.25], ["O", "8f", 0.059, 0.2286, 0.9669]], "relaxed_in": "r²SCAN", "starting_structure": "a calculated one from the Alexandria database"}, "values": {"conductivity_W_per_m_K": null}, "ground_state": {"method": "r²SCAN", "program": "our DFT code", "energy_above_hull_meV_per_atom": 70, "magnetic_order": "none"}, "notes_on_the_results": {"notes": ["No conductivity was calculated, since the Boltzmann equation needs every phonon to be real.", "There are imaginary modes at 3 of the 8 wavevectors that were calculated. The lowest calculated mode is 78i cm⁻¹ at Γ. It has 74% of its kinetic energy on O and 18% on In. O moves furthest. So the crystal would distort at 0 K, unless zero-point motion prevents it. Heat can make such a structure stable, which harmonic phonons can't show.", "The remaining notes are on the crystal's structure and ground state.", "Another structure of this formula, one from the Materials Project in space group Pna2_1, lies 42 meV per atom below the crystal."]}, "run_times": {"this_property": ["Our DFT code, r²SCAN single point (20 atoms, 64 k-points): 19 s on 4 vCPUs (AMD EPYC).", "Our DFT code, r²SCAN single point, 75 runs: from 10 s (20 atoms, 64 k-points) to 47 s (40 atoms, 32 k-points) on 16 vCPUs (AMD EPYC), summing to 38 min.", "Our DFT code, r²SCAN DFPT permittivity and Born charges with their ground state (20 atoms, 48 k-points, further k-points of its own for the field's response): 50 s on 16 vCPUs (AMD EPYC).", "phonopy, phonon spectrum and thermal properties from given force constants (20 atoms): 6 s on 4 vCPUs (AMD EPYC).", "phonopy, phonon density of states from given force constants (20 atoms): 3 s on 4 vCPUs (AMD EPYC).", "Together these used 10 vCPU-hours."]}}